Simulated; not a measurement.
{"formula": "NaCaMoF6", "space_group": "P-31c", "property": "orbital make-up of the electronic states", "method": {"name": "r²SCAN+U (U = 2.7 eV on Mo), with Löwdin's projections of the states", "program": "our DFT code", "known_error": "In our tests on eleven compounds of Cr to Ni, VASP's U, which acts on other orbitals than our DFT code's, gave the d states 1 to 9 points more of the valence edge, in one made the lowest empty state another band's, and moved the d states' centre up by up to 0.4 eV and the anion's p down by up to 0.6 in the five where those were compared, while another choice of orbitals often changes a share by 10 to 60% of itself."}, "notes": ["Our DFT code projects the states on free atoms' orbitals, made orthogonal by Löwdin's method, and our own script averages over energy, so counts and shares are approximate.", "A shell's centre is the mean energy of the middle 80% of its filled states, over all its element's atoms, and its marks are the means around their 10% and 90% points. Its count includes its share of the bonds, so a formally empty shell has one too.", "What a shell has below the lowest energy that is counted, as in the 2s bands of N, O and F, is left out, so its count can be short.", "Energies are from the valence-band top, and states are counted down to −12 eV. A shell may have gaps between its marks, so its centre is a mean and needn't be a level. Weight in a distant band can pull a mark far out, and the centre too.", "The U lowers the filled states of the shell that it acts on and raises the empty ones, so these figures depend on its size.", "The shares of the highest filled and the lowest empty state are means over any states that are degenerate with them. Those within 0.3 eV can differ, since a flatter band nearby can outweigh that state.", "The rest of the states lies in shells that aren't named, such as most elements' outer s, or in no orbital, as between the atoms. At the lowest empty state it is so large that the named shells are a poor description. Most metals' empty p shells aren't projected on, so their neighbours' counts and shares take in part of that weight.", "The empty d shell of Ca is projected on for the shares, and not for the counts.", "The d shell of Ca is wide enough to take in part of the neighbours' states, so its weight in the filled states can be too high.", "The remaining notes are on the crystal's structure and ground state.", "The gap in r²SCAN+U may be too narrow, but a U on Mo or W can also open a gap in a crystal that is really a metal.", "r²SCAN+U can choose the wrong magnetic order, or give one to a crystal that really has none."], "caution": "The crystal's structure or ground state is in some doubt; see the notes after the results.", "structure": {"cell": {"a": 5.796, "c": 8.968}, "sites": [["Na", "2b", 0, 0, 0], ["Ca", "2c", "1/3", "2/3", 0.25], ["Mo", "2d", "2/3", "1/3", 0.25], ["F", "12i", 0.0248, 0.361, 0.632]], "relaxed_in": "r²SCAN+U (U = 2.7 eV on Mo)", "starting_structure": "a calculated one from the Alexandria database"}, "values": {"filled_shells": {"Mo 4d": {"electrons_per_atom": 3.9, "centre_eV": -2.32, "lower_mark_eV": -5.5, "upper_mark_eV": 0.0}, "F 2p": {"electrons_per_atom": 5.7, "centre_eV": -4.05, "lower_mark_eV": -5.3, "upper_mark_eV": -3.1}}, "shares_within_0.3_eV_of_the_valence_band_top_percent": {"Mo 4d": 68, "F 2p": 29, "the rest": 2}, "shares_within_0.3_eV_of_the_conduction_band_bottom_percent": {"Mo 4d": 73, "F 2p": 7, "Ca 3d": 3, "the rest": 16}, "shares_of_the_highest_filled_state_percent": {"Mo 4d": 67, "F 2p": 30, "the rest": 2}, "shares_of_the_lowest_empty_state_percent": {"Mo 4d": 17, "Ca 3d": 2, "F 2p": 2, "the rest": 80}}, "ground_state": {"method": "r²SCAN+U", "program": "our DFT code", "energy_above_hull_meV_per_atom": 49, "magnetic_order": "antiferromagnetic", "kind_of_order_is_decided_in_this_method": false}, "notes_on_the_results": {"notes": ["The remaining notes are on the crystal's structure and ground state.", "The magnetic order is undecided, since the lowest states are too close to rank with confidence.", "The gap depends on the order: in r²SCAN+U and on the same k-points, another state, with a net moment of 3.0 μB per formula unit, has a gap that is 0.07 eV narrower."]}, "run_times": {"this_property": ["Our DFT code, r²SCAN+U single point with density of states, 2 runs (18 atoms, 75 k-points, 847-point k-mesh for the density of states, spin-polarised): 69 s to 1.7 min each on 16 vCPUs (Intel Xeon).", "Of these, the runs added for the analysis of the shells (methods run: r²SCAN+U) used 28 vCPU-minutes.", "Of these, the runs added for the analysis of the band edges (methods run: r²SCAN+U) used 18 vCPU-minutes.", "A calculation may also rest on runs that weren't added for it."]}}